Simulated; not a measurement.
{"formula": "BaRu2Xe5F22", "space_group": "Fmmm", "property": "electronic permittivity and Born charges", "method": {"name": "HSE06 perturbation theory, with the ions held, on the structure from r²SCAN, in its magnetic order", "program": "dft", "known_error": "In our tests of HSE06 on 15 magnetic insulators, beside four in which it gave no value or didn't finish, the electronic permittivity was typically 6% from the measured one, and no crystal's mean error was much over 10%, except in two compounds of Eu, whose values were 20 and 51% too high, but no tested crystal had a moment on a 4d or 5d metal."}, "notes": ["The indices and the reflectance, at normal incidence, hold well below the gap and above the vibrations, and the polarisability is by Clausius and Mossotti's relation. A single permittivity is a mean over directions, and the single index and the reflectance follow from the mean electronic permittivity. The principal indices are listed lowest first, and the birefringence is their spread.", "Tensors have x along a and y in the plane of a and b, and a Born tensor is that of the atom at its site's listed position, with a row for each direction of the field. An element's sites are numbered in the structure's order.", "The structure's stability wasn't tested in HSE06.", "The values leave out spin–orbit coupling.", "The remaining notes are on the crystal's structure and ground state.", "The magnetic orders were compared without spin–orbit coupling, which is strong on Ru, and can change which is lowest.", "r²SCAN can choose the wrong magnetic order, or give one to a crystal that really has none."], "caution": "The crystal's structure or ground state is in some doubt; see the notes after the results.", "values": {"electronic_permittivity": 2.39, "refractive_index": 1.55, "principal_refractive_indices": [1.489, 1.541, 1.61], "birefringence": 0.12, "reflectance_below_the_gap": 0.046, "electronic_polarisability_Å3_per_formula_unit": 43.1, "electronic_permittivity_tensor": [[2.22, 0, 0], [0, 2.59, 0], [0, 0, 2.38]], "born_charges_e": [{"site": "Ba", "mean": 3.4, "tensor": [[3.38, 0, 0], [0, 3.4, 0], [0, 0, 3.41]]}, {"site": "Ru", "mean": 4.39, "tensor": [[4.45, 0, -0.2], [0, 4.45, 0], [-0.18, 0, 4.27]]}, {"site": "Xe1", "mean": 1.86, "tensor": [[1.1, 0, 0], [0, 3.4, 0], [0, 0, 1.1]]}, {"site": "Xe2", "mean": 2.0, "tensor": [[1.12, 0, 0], [0, 1.76, 0.79], [0, 1.11, 3.11]]}, {"site": "Xe3", "mean": 2.2, "tensor": [[1.57, 1.06, 0], [0.74, 3.76, 0], [0, 0, 1.26]]}, {"site": "F1", "mean": -0.94, "tensor": [[-0.57, 0, 0], [0, -1.72, 0], [0, 0, -0.53]]}, {"site": "F2", "mean": -1.05, "tensor": [[-0.54, 0, 0], [0, -0.93, -0.55], [0, -0.74, -1.68]]}, {"site": "F3", "mean": -1.03, "tensor": [[-1.51, 0, -0.81], [0, -0.52, 0], [-0.74, 0, -1.07]]}, {"site": "F4", "mean": -1.15, "tensor": [[-0.89, -0.7, 0], [-0.73, -1.97, 0], [0, 0, -0.58]]}, {"site": "F5", "mean": -0.95, "tensor": [[-0.73, 0.46, 0.35], [0.43, -1.21, -0.58], [0.35, -0.6, -0.93]]}]}, "structure": {"cell": {"a": 12.15, "b": 13.731, "c": 13.65}, "sites": [["Ba", "4a", 0, 0, 0], ["Ru", "8d", 0.25, 0, 0.25], ["Xe", "4b", 0, 0, 0.5], ["Xe", "8c", 0, 0.25, 0.25], ["Xe", "8e", 0.25, 0.25, 0], ["F", "8h", 0, 0.3539, 0], ["F", "16m", 0, 0.1784, 0.121], ["F", "16n", 0.1232, 0, 0.1717], ["F", "16o", 0.1857, 0.1149, 0], ["F", "32p", 0.1862, 0.0961, 0.3279]], "relaxed_in": "r²SCAN", "starting_structure": "a calculated one from the Materials Project"}, "ground_state": {"method": "r²SCAN", "program": "dft", "energy_above_hull_meV_per_atom": 0, "magnetic_order": "ferromagnetic", "kind_of_order_is_decided_in_this_method": false}, "notes_on_the_results": {"notes": ["The remaining notes are on the crystal's structure and ground state.", "The magnetic order is undecided, since the lowest states are too close to rank with confidence.", "The gap depends on the order: in r²SCAN and on the same k-points, another state, with opposed spins and no net moment, has a gap that is 0.06 eV wider.", "Without a U, the gap in r²SCAN of a compound with moments on an open d shell can be several times too narrow."]}, "run_times": {"this_property": ["HSE06 single point (30 atoms, 2×2×2 k-mesh, spin-polarised): 33 s on 16 vCPUs (AMD EPYC).", "HSE06 DFPT permittivity and Born charges with their ground state (30 atoms, 2×2×2 k-mesh, further k-points of its own for the field's response, spin-polarised): 4.3 min on 32 vCPUs (AMD EPYC).", "Together these used 2.4 vCPU-hours."]}}